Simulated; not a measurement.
{"formula": "Na2RuO3", "space_group": "C2/m", "property": "magnetic ground state among collinear orders", "method": {"name": "r²SCAN", "program": "dft", "known_error": "On insulators without a U in our tests, it told rightly whether a magnet has a net moment or is an antiferromagnet in 124 of 135, missed measured ordered moments by 0.4 μB on average, and gave an order to 9 of 22 that really have none. Its competing phases and elements may have used any of our builds. Put on one zero, their energies agreed within 0.13 meV per atom in nine of ten, but about one magnetic run in fifty ended in another state."}, "notes": ["The moments are spins alone, and a site's is that within a sphere whose radius is about 0.4 of its atom's shortest bond. That holds only a third to three quarters of a 4d or 5d ion's spin.", "A label such as O2 counts that element's sites, in the structure's order."], "caution": "Some of these results are doubtful; see the notes after them.", "structure": {"cell": {"a": 5.353, "b": 9.43, "c": 5.582, "beta": 108.99}, "sites": [["Na", "2a", 0, 0, 0], ["Na", "2d", 0, 0.5, 0.5], ["Na", "4g", 0, 0.3411, 0], ["Ru", "4h", 0, 0.1649, 0.5], ["O", "4i", 0.2047, 0, 0.7092], ["O", "8j", 0.2377, 0.1811, 0.2945]], "relaxed_in": "r²SCAN", "starting_structure": "a calculated one from the Materials Project"}, "values": {"magnetic_order": "antiferromagnetic", "kind_of_order_is_decided_in_this_method": true, "net_moment_μB_per_formula_unit": 0.0, "site_moments_μB": {"Ru": [1.11, -1.11], "O2": [0.16, -0.16]}, "list_of_orders": [{"order": "the ground state's order (spins opposed in 1/3 of the Ru–Ru pairs at 3.12 Å and all at 5.58 Å)", "energy_meV_per_magnetic_atom": -20}, {"order": "spins opposed in 1/3 of the Ru–Ru pairs at 3.12 Å and none at 5.58 Å", "energy_meV_per_magnetic_atom": -20}, {"order": "spins opposed in none of the Ru–Ru pairs at 3.12 Å and all at 5.58 Å", "energy_meV_per_magnetic_atom": -0.7}, {"order": "parallel spins", "energy_meV_per_magnetic_atom": 0}, {"order": "spins opposed in all of the Ru–Ru pairs at 3.12 Å and half at 5.58 Å", "energy_meV_per_magnetic_atom": 37}]}, "ground_state": {"method": "r²SCAN", "program": "dft", "energy_above_hull_meV_per_atom": 0}, "notes_on_the_results": {"notes": ["By their coarse meshes of k-points, the list's energies can be several meV off.", "Spins are opposed in 1/3 of the Ru–Ru pairs at 3.12 Å.", "This is the lowest state found from 13 collinear starts. The list's distances and energies, per Ru, are from rougher runs with fewer k-points, on the structure relaxed from parallel spins. With the two compared states relaxed and with the full k-points, this state lies 21 meV per Ru below parallel spins. The list leaves out further states, from +19.7 up.", "Without a U, the gap in r²SCAN of a compound with moments on an open d shell can be several times too narrow.", "The ground state leaves out spin–orbit coupling, which is strong on Ru, and can change or remove the moments, and with them the order and any gap."]}}